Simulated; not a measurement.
{"material": "amorphous Hf₆₁Zr₃₂Y₇ oxide", "family": "amorphous high-κ oxides", "design": {"base": "Hf", "second": "Zr", "second_percent": 32, "third": "Y", "third_percent": 7, "fourth": null, "fourth_percent": 0, "nitrogen": 0}, "nominal_atomic_percent": {"Hf": 20.57, "O": 66.27, "Y": 2.36, "Zr": 10.79}, "method": "One cell of this glass, which learned potentials quenched from the melt and DFT then relaxed. One cell's values scatter about the glass's. Springs kept the hot anions from pairing. So fast a quench leaves more disorder than a real glass has, and the composition may really crystallise or unmix. VASP then calculated the cells in r²SCAN+rVV10 at one k-point, without spin. A cell counts as relaxed if no force is over 0.15 eV/Å. A learned potential proposes how the ions follow a strain or a field, and directions in which it slides are pinned. That can leave one cell's modulus a fifth too high. The moduli are Voigt's averages, an upper bound. Neighbours are counted within 1.32 times the cation's usual distance to its three nearest anions, and their means are over the cations. The mean bond length averages each kind of bond's median. The formation energy is from the elements' crystals and molecules, whose runs had their own cutoff and k-meshes, with no correction. The electrons' responses are plain r²SCAN's. The spectrum is of independent electrons on a finer mesh, with the empty bands raised by HSE06's shift. Tauc's line is fitted where α is 30,000 to 200,000 per cm, and no gap is given where it ends well below the cells' lowest transitions. The index is at 633 nm, from ε∞ in a finite field, with that spectrum's dispersion.", "check_against_measurements": {"summary": "Against measurements on dense films and bulk glasses of oxides and oxynitrides, this method's mean error, and its root-mean-square error in a change, were: density 1% low and 5% (45 cases); Young's modulus 18% low and 21% (29 cases); index 1% high and 3% (34 cases); dielectric constant κ 3% low and 37% (76 cases); Tauc gap 13% low and 23% (31 cases, and 1 with no value). Over amorphous materials of all sorts, they were 1% high and 2% for 50 bond lengths, and 1% high and 13% for 53 coordination numbers. No formation energy or thermal conductivity was compared.", "properties": {"density": {"bar": "met", "least_change_taken_as_resolved": "12%"}, "Young's modulus": {"bar": "missed, with an error in a change of 21% (23% among films), against a bar of 11% and 64% for predicting no change", "least_change_taken_as_resolved": "26%"}, "refractive index": {"bar": "missed, with an error in a change of 4.1% among films, against a bar of 3.5% and 19% for predicting no change", "least_change_taken_as_resolved": "7%"}, "dielectric constant κ": {"bar": "missed, with an error in a change of 37% (45% among films), against a bar of 15% and 90% for predicting no change", "least_change_taken_as_resolved": "57%"}, "Tauc gap": {"bar": "missed, with an error in a change of 23%, against a bar of 9% and 39% for predicting no change", "least_change_taken_as_resolved": "26%"}, "mean bond length": {"bar": "missed, with an error in a change of 2.7% among films, against a bar of 2% and 22% for predicting no change", "least_change_taken_as_resolved": "4%"}, "mean coordination number": {"bar": "missed, with an error in a change of 13% (15% among films), against a bar of 10% and 69% for predicting no change", "least_change_taken_as_resolved": "17%"}}}, "known_limit": "In the comparison with measurements, five of nine films with much La or Zr had a calculated κ of 1.6 to 1.8 times the measured one, though two of LaLuO₃ had a third too little. So a rise in κ that comes from adding either may not be real.", "atoms_in_the_cell": {"Hf": 20, "O": 65, "Y": 2, "Zr": 11}, "density_g_per_cm3": 7.749, "youngs_modulus_gpa": 144.538, "mean_coordination": 6.303, "mean_bond_length_angstrom": 2.112, "formation_energy_ev_per_atom": -3.721, "static_dielectric_constant": 22.016, "refractive_index": 2.1, "tauc_gap_ev": 5.509, "bulk_modulus_gpa": 143.751, "shear_modulus_gpa": 54.239, "electronic_dielectric_constant": 4.275, "hse06_gap_between_levels_at_gamma_ev": 5.355, "failures": [], "structure_from_the_learned_potential": {"cubic_cell_side_angstrom": 10.768, "positions_angstrom": {"Hf": [[5.88, 1.396, 8.005], [3.677, 7.067, 1.839], [0.237, 1.677, 4.109], [8.194, 7.3, 2.933], [6.128, 4.644, 3.18], [3.771, 1.821, 5.504], [5.101, 7.386, 5.133], [8.811, 0.12, 8.452], [2.455, 10.16, 0.533], [8.3, 0.221, 2.453], [2.402, 6.548, 6.795], [7.987, 2.87, 5.201], [1.169, 0.665, 8.745], [9.899, 6.373, 6.249], [7.47, 10.395, 5.391], [6.146, 8.916, 10.697], [0.76, 2.711, 1.012], [5.706, 4.725, 6.973], [3.419, 3.681, 9.228], [0.592, 8.976, 2.948]], "O": [[7.753, 3.326, 3.255], [7.231, 6.83, 9.349], [3.386, 8.201, 6.067], [1.937, 7.367, 2.834], [7.753, 4.11, 10.328], [1.821, 2.178, 5.48], [6.42, 6.573, 3.774], [6.435, 6.577, 6.668], [8.755, 1.056, 4.27], [0.195, 7.933, 4.721], [10.06, 3.166, 10.513], [5.413, 7.029, 0.677], [9.184, 6.014, 4.385], [6.434, 0.169, 3.704], [10.101, 7.399, 2.15], [2.12, 2.417, 8.374], [4.186, 1.158, 1.521], [6.496, 4.286, 5.142], [2.876, 10.436, 9.319], [2.62, 6.171, 0.383], [10.245, 6.885, 10.012], [4.165, 9.14, 0.903], [9.346, 10.643, 6.502], [6.756, 1.501, 6.01], [1.03, 5.433, 5.629], [4.125, 5.261, 2.676], [8.906, 8.07, 6.758], [3.774, 0.223, 4.433], [9.9, 9.95, 1.694], [0.584, 7.47, 7.226], [4.544, 2.941, 3.977], [10.037, 3.037, 5.294], [6.106, 8.921, 5.829], [7.725, 1.659, 9.1], [1.585, 10.252, 7.128], [7.809, 8.147, 1.092], [4.528, 3.037, 7.113], [1.766, 2.647, 2.844], [9.801, 4.806, 7.551], [5.575, 3.531, 1.34], [1.194, 8.636, 0.273], [7.361, 3.592, 7.404], [2.623, 3.451, 0.323], [2.164, 10.131, 2.473], [0.378, 10.471, 4.431], [8.269, 9.126, 3.808], [2.099, 5.119, 8.305], [5.0, 5.052, 8.973], [7.537, 5.426, 1.77], [10.125, 1.811, 2.267], [7.082, 10.333, 7.511], [6.475, 10.373, 1.352], [5.703, 0.09, 9.732], [5.006, 2.467, 9.582], [2.741, 7.707, 8.519], [4.366, 0.457, 7.044], [7.83, 1.731, 1.136], [10.447, 10.056, 9.265], [4.527, 8.29, 3.383], [10.523, 4.397, 1.932], [8.035, 9.292, 9.605], [1.246, 0.998, 0.051], [4.098, 5.694, 5.957], [10.232, 1.869, 8.124], [5.289, 8.58, 8.725]], "Y": [[0.815, 3.533, 6.912], [0.452, 5.843, 3.375]], "Zr": [[9.629, 8.55, 0.093], [4.689, 10.273, 2.891], [7.072, 8.149, 7.765], [1.447, 6.892, 9.804], [0.067, 9.312, 6.205], [3.687, 3.132, 2.184], [5.946, 1.491, 0.403], [8.683, 3.662, 1.412], [6.343, 5.56, 10.475], [3.696, 9.416, 7.748], [8.89, 3.409, 8.817]]}}, "structure_relaxed_by_dft": {"cubic_cell_side_angstrom": 10.746, "positions_angstrom": {"Hf": [[5.905, 1.439, 7.976], [3.676, 7.063, 1.828], [0.249, 1.667, 4.101], [8.169, 7.266, 2.919], [6.103, 4.628, 3.206], [3.783, 1.829, 5.494], [5.091, 7.383, 5.133], [8.804, 0.116, 8.449], [2.454, 10.152, 0.533], [8.275, 0.201, 2.447], [2.392, 6.542, 6.769], [7.972, 2.848, 5.181], [1.179, 0.657, 8.723], [9.868, 6.37, 6.216], [7.471, 10.361, 5.383], [6.13, 8.905, 10.673], [0.757, 2.699, 1.009], [5.689, 4.728, 6.976], [3.407, 3.677, 9.195], [0.587, 8.951, 2.949]], "O": [[7.718, 3.309, 3.252], [7.211, 6.803, 9.336], [3.368, 8.193, 6.031], [1.935, 7.345, 2.821], [7.72, 4.079, 10.326], [1.821, 2.173, 5.465], [6.404, 6.559, 3.784], [6.431, 6.567, 6.657], [8.733, 1.05, 4.258], [0.195, 7.89, 4.721], [10.048, 3.179, 10.483], [5.413, 7.026, 0.688], [9.159, 5.992, 4.362], [6.433, 0.141, 3.692], [10.083, 7.379, 2.144], [2.108, 2.412, 8.349], [4.17, 1.161, 1.503], [6.513, 4.287, 5.162], [2.87, 10.397, 9.3], [2.638, 6.154, 0.356], [10.219, 6.854, 9.987], [4.161, 9.121, 0.905], [9.341, 10.646, 6.487], [6.702, 1.489, 5.953], [1.01, 5.426, 5.62], [4.116, 5.255, 2.658], [8.88, 8.079, 6.725], [3.779, 0.224, 4.436], [9.892, 9.929, 1.695], [0.574, 7.454, 7.229], [4.557, 2.963, 3.967], [10.021, 3.029, 5.267], [6.078, 8.918, 5.855], [7.718, 1.636, 9.143], [1.605, 10.24, 7.098], [7.792, 8.139, 1.093], [4.476, 3.067, 7.098], [1.768, 2.653, 2.842], [9.717, 4.787, 7.501], [5.565, 3.537, 1.321], [1.193, 8.616, 0.27], [7.258, 3.481, 7.453], [2.614, 3.436, 0.314], [2.17, 10.107, 2.477], [0.377, 10.437, 4.423], [8.269, 9.09, 3.809], [2.086, 5.11, 8.277], [4.976, 5.057, 8.959], [7.515, 5.416, 1.781], [10.112, 1.805, 2.26], [7.079, 10.341, 7.5], [6.462, 10.362, 1.345], [5.689, 0.101, 9.703], [4.993, 2.473, 9.552], [2.756, 7.696, 8.478], [4.368, 0.49, 7.045], [7.827, 1.726, 1.149], [10.445, 10.006, 9.225], [4.521, 8.272, 3.377], [10.505, 4.385, 1.927], [8.02, 9.265, 9.579], [1.231, 0.989, 0.042], [4.092, 5.687, 5.939], [10.202, 1.859, 8.119], [5.284, 8.571, 8.718]], "Y": [[0.799, 3.523, 6.895], [0.467, 5.816, 3.366]], "Zr": [[9.62, 8.516, 0.098], [4.674, 10.253, 2.877], [7.061, 8.144, 7.76], [1.452, 6.883, 9.766], [0.074, 9.295, 6.197], [3.678, 3.139, 2.164], [5.951, 1.499, 0.381], [8.665, 3.65, 1.421], [6.319, 5.536, 10.476], [3.699, 9.417, 7.706], [8.862, 3.394, 8.813]]}}, "run_times": ["melt and quench on the learned potential PET-MAD-S 1.6 (with VASP's single points, to correct its pressure), 6 runs (98 to 101 atoms): 6,397 to 8,954 s each on 4 vCPUs (AMD EPYC).", "r²SCAN+rVV10 relaxation in VASP, 6 runs (98 to 101 atoms): 399 to 617 s each on 16 vCPUs (AMD EPYC, Intel Xeon).", "r²SCAN response to a field in VASP, 4 runs (98 to 101 atoms): 1,091 to 4,182 s each on 16 vCPUs (AMD EPYC, Intel Xeon).", "r²SCAN+rVV10 force constants in VASP, 4 runs (98 to 101 atoms): 590 to 903 s each on 16 vCPUs (AMD EPYC, Intel Xeon).", "r²SCAN+rVV10 elastic constants in VASP, with no result: 2,043 s on 16 vCPUs (Intel Xeon).", "HSE06 levels in VASP, 4 runs (98 to 101 atoms): 260 to 402 s each on 16 vCPUs (AMD EPYC).", "r²SCAN optical spectrum in VASP, 4 runs (98 to 101 atoms): 537 to 1,950 s each on 16 vCPUs (AMD EPYC, Intel Xeon).", "r²SCAN+rVV10 elastic constants in VASP, 5 runs (98 to 101 atoms): 736 to 2,850 s each on 16 vCPUs (AMD EPYC, Intel Xeon)."]}